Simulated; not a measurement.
{"material": "amorphous SiO₂/largely crystalline HfO₂ with an oxide layer of 75% U and 25% Be", "family": "dipole layers between amorphous silica and largely crystalline hafnia", "design": {"dopant": "Be", "codopant": "U", "share": 75}, "added_cations_1e14_per_cm2": {"Be": 1.81, "U": 5.44}, "method": "Learned potentials made this structure. NEP89 quenched the two films, and PET-MAD relaxed them, and then, with every mass set to 25 u, melted the middle of the stack at 5000 K, held it at 3200 K for 4.5 ps, cooled it to 1400 K in 9 ps and then to 100 K, and relaxed it. r²SCAN at 500 eV (PAW, Γ point, dipole correction) then relaxed it for up to 12 steps, towards 0.12 eV/Å. Atoms tagged 0 stayed where the potentials put them, and those tagged 2 moved as one body. The undoped stacks' and crystalline oxides' values were calculated beforehand in the DFT code, with the same PAW files. A threshold shift is the vacuum step of a blank, which is the same stack with a layer of HfO₂, less this stack's.", "check_against_measurements": "This method missed its check: for six elements, differences between mean shifts were 0.32 V off, where 0.25 was allowed and predicting no change gives 0.44. That supports a large change's direction, and not its size. The other quantities are unchecked. No measured shift was compared for Be. No measured shift was compared for U.", "limits": "There is no silicon channel, gate metal or fixed charge, and the layer was put at the interface by hand. The potentials have no explicit long-range electrostatics. PET-MAD's energies favour large dipoles more than r²SCAN's do, so it probably exaggerates differences between layers. The slab's free faces can set its gap. The melt's height is fixed by an assumed volume for each oxide, which the added thickness mostly repeats.", "note": "This is one small glass. Its step scatters from glass to glass by 0.6 to 1.2 V, depending on the layer, so only the mean of many is a prediction. A state's shares are as the DFT code divides it among the atoms, and another division would give other shares.", "zero_of_the_shifts": "The blank only adds HfO₂ to HfO₂, which should shift nothing, yet its vacuum step lies 0.26 ± 0.05 V from that of the stack with no layer, for an unknown cause. So the zero of these shifts is unsure by about that much, and those from the blank were mostly more negative than the measured ones. This layer's mean shift is negative from the blank and positive from the stack with no layer, so the calculation doesn't show which way it moves a threshold.", "threshold_shift_of_all_cells_V": {"mean": -0.044, "standard_error": 0.062, "cells": 123, "mean_from_the_stack_with_no_layer": 0.228}, "r2SCAN": {"vacuum_step_hafnia_less_silica_eV": -1.568, "slab_gap_eV": 1.357, "highest_filled_state_shares": {"O": 0.94, "Si": 0.02, "Hf": 0.03, "U": 0.0, "Be": 0.01}, "lowest_empty_state_shares": {"O": 0.09, "Si": 0.0, "Hf": 0.0, "U": 0.9, "Be": 0.0}, "threshold_shift_V": 0.466, "largest_force_left_eV_per_angstrom": 0.089, "dopants": {"Be": {"effective_coordination_number": 3.28, "oxygen_bond_angstrom": 1.572, "share_of_its_oxygens_on_Si": 0.29, "share_of_its_oxygens_on_Hf": 0.43}, "U": {"effective_coordination_number": 4.71, "oxygen_bond_angstrom": 2.021, "share_of_its_oxygens_on_Si": 0.29, "share_of_its_oxygens_on_Hf": 0.5}}, "Si_O_Si_bridges": 37, "oxygens_on_one_Si": 22, "O_O_bonds": 0}, "structure_from_the_learned_potentials": {"cell_angstrom": [10.5, 10.5, 30.0], "elements": "O Si O Si O O Si Si O Si O Si O O O O Si O O O O Si Si O O O Si O O O O O Si O O O O Si O O O O Si O O Si Si Si O O O Si O O Si O O O O O O Si Si O O O O O Si Si Si Si O O O O O Hf O Hf O Hf O O O O Hf O O O Hf O O O Hf Hf O O O O O Hf O O O Hf O O O O O Hf Hf Hf Hf Hf Hf O O Hf O O O O Hf Hf O Hf O O Hf O Hf O O O O Hf Hf Hf O O O O O U O U Be O Be U O O O O O O O O U O O O U U O O O O O O", "tags": "1100011110000011101010000110011010101000100101000000110010011111111111001212111211112212122112111112212212221221121221222122121222221111221212111111111111111111111111111111", "positions_angstrom": [[6.223, 10.382, 13.871], [10.395, 7.25, 16.996], [5.775, 4.204, 5.652], [0.482, 7.724, 6.296], [7.397, 4.171, 7.662], [2.84, 3.781, 10.094], [5.564, 0.128, 10.447], [4.547, 8.185, 11.773], [7.354, 1.92, 15.22], [7.151, 4.893, 6.216], [1.87, 5.605, 8.531], [2.647, 4.184, 8.542], [4.549, 8.046, 6.554], [10.038, 4.964, 7.527], [7.016, 2.664, 9.725], [6.982, 5.205, 10.475], [6.294, 6.516, 9.988], [0.224, 9.252, 5.751], [7.46, 7.767, 9.978], [6.677, 8.81, 7.667], [5.257, 5.893, 16.609], [1.114, 0.074, 6.204], [10.056, 5.0, 5.896], [2.691, 8.866, 8.457], [0.391, 0.531, 7.572], [3.09, 3.653, 12.754], [2.05, 3.816, 11.512], [0.072, 7.45, 7.871], [1.223, 1.496, 5.423], [10.109, 5.938, 10.017], [0.27, 0.179, 12.303], [8.544, 4.627, 5.392], [2.954, 9.685, 9.808], [0.797, 4.043, 5.416], [1.471, 2.126, 14.519], [3.434, 2.932, 5.707], [6.953, 10.431, 9.669], [5.918, 7.465, 7.185], [4.088, 4.281, 7.806], [10.306, 6.548, 5.414], [4.476, 8.16, 13.374], [8.363, 1.619, 7.757], [0.286, 5.98, 8.552], [1.025, 2.547, 11.444], [2.669, 10.062, 6.257], [6.763, 3.406, 15.674], [9.507, 0.617, 8.38], [7.537, 9.067, 9.012], [5.611, 6.534, 8.477], [2.092, 7.518, 6.244], [8.942, 9.605, 8.484], [4.738, 3.371, 6.61], [10.409, 7.704, 11.931], [9.91, 1.083, 9.908], [7.131, 2.637, 8.147], [1.788, 3.089, 7.669], [6.988, 3.197, 12.337], [5.706, 2.26, 7.38], [6.842, 6.506, 6.248], [3.761, 8.76, 16.298], [4.31, 0.005, 9.456], [0.65, 1.052, 10.958], [5.6, 8.694, 19.325], [5.105, 6.862, 11.053], [1.305, 5.233, 11.771], [3.154, 8.661, 11.054], [5.616, 9.355, 11.445], [1.842, 0.271, 10.199], [6.511, 6.713, 17.236], [10.396, 6.047, 11.632], [1.808, 2.898, 6.032], [3.081, 8.616, 6.892], [4.181, 1.222, 13.885], [1.993, 8.95, 24.604], [7.4, 2.718, 20.002], [5.493, 8.948, 24.6], [9.28, 7.588, 20.231], [0.022, 5.637, 20.119], [3.27, 7.076, 18.464], [3.744, 2.55, 24.166], [1.92, 0.176, 21.032], [3.694, 0.84, 20.396], [4.06, 4.651, 18.857], [2.409, 2.585, 20.256], [3.746, 4.02, 22.776], [7.245, 4.019, 22.785], [4.234, 9.688, 14.574], [2.002, 6.507, 24.549], [9.44, 8.576, 17.38], [0.243, 4.023, 22.788], [7.243, 2.546, 24.171], [7.485, 7.07, 16.035], [5.538, 0.23, 21.016], [8.993, 6.506, 24.556], [3.826, 6.066, 20.285], [0.524, 1.824, 20.517], [2.342, 9.772, 14.094], [3.057, 6.226, 14.738], [1.171, 2.611, 17.503], [1.997, 3.698, 24.596], [7.247, 1.293, 22.585], [2.468, 9.346, 17.904], [3.752, 6.548, 22.59], [0.236, 1.297, 22.59], [1.344, 0.002, 16.612], [5.496, 5.137, 23.073], [0.241, 9.268, 22.791], [7.246, 6.546, 22.594], [7.126, 8.986, 19.885], [3.742, 9.268, 22.784], [8.991, 3.697, 24.604], [8.509, 6.182, 14.468], [6.106, 3.89, 19.147], [3.745, 7.799, 24.177], [0.818, 0.247, 14.675], [0.243, 7.801, 24.184], [8.993, 5.138, 23.08], [7.985, 0.319, 18.393], [5.494, 1.254, 24.536], [7.243, 7.798, 24.18], [3.742, 1.293, 22.585], [9.12, 0.15, 20.938], [7.245, 9.265, 22.786], [5.495, 6.504, 24.55], [7.441, 6.826, 20.524], [0.242, 2.55, 24.174], [5.284, 7.522, 20.416], [5.494, 10.382, 23.067], [0.245, 6.549, 22.599], [8.991, 8.949, 24.608], [1.992, 10.385, 23.073], [5.491, 3.696, 24.597], [7.327, 0.82, 20.32], [2.848, 4.301, 16.427], [10.459, 6.149, 18.197], [8.717, 5.296, 20.978], [1.992, 1.258, 24.541], [8.992, 10.386, 23.074], [9.683, 9.355, 19.29], [1.996, 5.139, 23.074], [1.056, 8.812, 19.169], [8.989, 1.255, 24.547], [1.966, 5.565, 20.849], [2.765, 0.804, 18.519], [5.888, 8.064, 17.871], [2.956, 2.873, 18.159], [9.366, 5.502, 12.726], [9.088, 9.222, 12.411], [7.004, 3.743, 10.753], [0.04, 0.78, 18.908], [0.491, 1.156, 17.441], [6.405, 1.612, 13.161], [6.494, 3.424, 17.245], [4.806, 2.259, 19.234], [0.0, 3.651, 20.002], [7.991, 7.833, 13.219], [7.78, 4.494, 15.113], [7.03, 5.894, 18.63], [5.588, 5.085, 20.888], [10.057, 6.563, 15.571], [8.112, 0.022, 16.316], [5.38, 1.417, 11.367], [4.262, 9.597, 19.179], [8.117, 0.346, 12.217], [3.321, 2.951, 14.696], [3.256, 6.521, 16.504], [3.729, 1.953, 16.363], [9.484, 9.792, 14.497], [5.412, 3.439, 14.715], [6.406, 9.938, 16.25], [1.425, 7.775, 16.731], [9.687, 1.078, 16.368]]}, "structure_after_r2SCAN": {"cell_angstrom": [10.5, 10.5, 30.0], "elements": "O Si O Si O O Si Si O Si O Si O O O O Si O O O O Si Si O O O Si O O O O O Si O O O O Si O O O O Si O O Si Si Si O O O Si O O Si O O O O O O Si Si O O O O O Si Si Si Si O O O O O Hf O Hf O Hf O O O O Hf O O O Hf O O O Hf Hf O O O O O Hf O O O Hf O O O O O Hf Hf Hf Hf Hf Hf O O Hf O O O O Hf Hf O Hf O O Hf O Hf O O O O Hf Hf Hf O O O O O U O U Be O Be U O O O O O O O O U O O O U U O O O O O O", "tags": "1100011110000011101010000110011010101000100101000000110010011111111111001212111211112212122112111112212212221221121221222122121222221111221212111111111111111111111111111111", "positions_angstrom": [[6.171, 10.37, 13.965], [10.419, 7.188, 16.957], [5.775, 4.204, 5.652], [0.482, 7.724, 6.296], [7.397, 4.171, 7.662], [2.818, 3.77, 10.094], [5.56, 0.128, 10.446], [4.528, 8.183, 11.755], [7.384, 1.89, 15.201], [7.151, 4.893, 6.216], [1.87, 5.605, 8.531], [2.647, 4.184, 8.542], [4.549, 8.046, 6.554], [10.038, 4.964, 7.527], [7.011, 2.662, 9.725], [6.98, 5.201, 10.496], [6.298, 6.51, 9.985], [0.224, 9.252, 5.751], [7.459, 7.771, 9.986], [6.677, 8.81, 7.667], [5.295, 5.809, 16.524], [1.114, 0.074, 6.204], [10.056, 5.0, 5.896], [2.691, 8.866, 8.457], [0.391, 0.531, 7.572], [3.085, 3.644, 12.732], [2.026, 3.804, 11.504], [0.072, 7.45, 7.871], [1.223, 1.496, 5.423], [10.098, 5.934, 10.015], [0.207, 0.163, 12.28], [8.544, 4.627, 5.392], [2.946, 9.69, 9.799], [0.797, 4.043, 5.416], [1.479, 2.111, 14.492], [3.434, 2.932, 5.707], [6.954, 10.418, 9.688], [5.918, 7.465, 7.185], [4.088, 4.281, 7.806], [10.306, 6.548, 5.414], [4.43, 8.136, 13.356], [8.363, 1.619, 7.757], [0.286, 5.98, 8.552], [1.006, 2.532, 11.454], [2.669, 10.062, 6.257], [6.78, 3.376, 15.654], [9.507, 0.617, 8.38], [7.537, 9.067, 9.012], [5.611, 6.534, 8.477], [2.092, 7.518, 6.244], [8.942, 9.605, 8.484], [4.738, 3.371, 6.61], [10.403, 7.696, 11.932], [9.886, 1.079, 9.914], [7.131, 2.637, 8.147], [1.788, 3.089, 7.669], [7.017, 3.152, 12.332], [5.706, 2.26, 7.38], [6.842, 6.506, 6.248], [3.756, 8.708, 16.247], [4.303, 0.014, 9.466], [0.632, 1.047, 10.944], [5.581, 8.628, 19.277], [5.11, 6.87, 11.047], [1.269, 5.208, 11.788], [3.142, 8.657, 11.038], [5.587, 9.375, 11.472], [1.826, 0.265, 10.205], [6.515, 6.655, 17.197], [10.368, 6.028, 11.625], [1.808, 2.898, 6.032], [3.081, 8.616, 6.892], [4.14, 1.235, 13.812], [1.995, 8.857, 24.548], [7.414, 2.63, 19.936], [5.495, 8.855, 24.544], [9.275, 7.533, 20.215], [0.024, 5.571, 20.089], [3.255, 7.058, 18.463], [3.746, 2.458, 24.11], [1.926, 0.111, 20.96], [3.702, 0.781, 20.357], [4.055, 4.628, 18.774], [2.396, 2.518, 20.212], [3.748, 3.927, 22.719], [7.248, 3.926, 22.728], [4.178, 9.654, 14.541], [2.004, 6.414, 24.492], [9.472, 8.518, 17.338], [0.245, 3.93, 22.731], [7.245, 2.453, 24.114], [7.485, 7.084, 16.009], [5.54, 0.15, 20.958], [8.995, 6.413, 24.499], [3.825, 6.018, 20.254], [0.502, 1.749, 20.481], [2.301, 9.783, 14.046], [3.157, 6.173, 14.752], [1.152, 2.555, 17.501], [1.999, 3.606, 24.54], [7.249, 1.201, 22.528], [2.471, 9.29, 17.871], [3.754, 6.456, 22.534], [0.238, 1.204, 22.533], [1.349, -0.052, 16.577], [5.498, 5.045, 23.016], [0.243, 9.176, 22.734], [7.248, 6.454, 22.537], [7.116, 8.946, 19.78], [3.744, 9.176, 22.727], [8.993, 3.605, 24.548], [8.5, 6.16, 14.459], [6.128, 3.825, 19.123], [3.747, 7.707, 24.121], [0.788, 0.241, 14.667], [0.245, 7.709, 24.128], [8.995, 5.046, 23.024], [8.052, 0.268, 18.332], [5.497, 1.162, 24.48], [7.246, 7.706, 24.124], [3.744, 1.201, 22.528], [9.131, 0.079, 20.88], [7.248, 9.173, 22.73], [5.497, 6.412, 24.494], [7.444, 6.769, 20.491], [0.244, 2.458, 24.118], [5.296, 7.47, 20.391], [5.496, 10.289, 23.011], [0.248, 6.456, 22.542], [8.993, 8.857, 24.552], [1.994, 10.293, 23.017], [5.493, 3.604, 24.541], [7.332, 0.739, 20.287], [2.777, 4.254, 16.377], [10.481, 6.095, 18.162], [8.699, 5.221, 20.904], [1.994, 1.166, 24.485], [8.994, 10.293, 23.018], [9.719, 9.27, 19.252], [1.998, 5.046, 23.018], [1.077, 8.719, 19.137], [8.992, 1.163, 24.491], [1.974, 5.49, 20.789], [2.801, 0.768, 18.442], [5.808, 7.962, 17.829], [2.93, 2.851, 18.142], [9.32, 5.492, 12.704], [9.072, 9.2, 12.38], [7.002, 3.732, 10.758], [0.068, 0.699, 18.864], [0.49, 1.077, 17.411], [6.357, 1.599, 13.172], [6.482, 3.372, 17.213], [4.799, 2.234, 19.207], [0.023, 3.591, 19.952], [7.983, 7.846, 13.224], [7.798, 4.474, 15.118], [7.039, 5.842, 18.576], [5.588, 5.017, 20.824], [10.063, 6.509, 15.53], [8.096, -0.022, 16.294], [5.382, 1.425, 11.37], [4.248, 9.538, 19.14], [8.048, 0.299, 12.268], [3.314, 2.96, 14.668], [3.295, 6.455, 16.518], [3.762, 1.952, 16.302], [9.484, 9.705, 14.448], [5.45, 3.394, 14.657], [6.372, 10.007, 16.389], [1.451, 7.706, 16.678], [9.7, 1.021, 16.305]]}, "run_times": ["melt and quench of 2 cells with the learned potential PET-MAD, 64 runs (172 atoms): 2,895 to 4,950 s each on 4 vCPUs (AMD EPYC, Intel Xeon).", "r²SCAN relaxation, 128 runs (172 atoms): 465 to 4,455 s each on 16 vCPUs (AMD EPYC, Intel Xeon).", "HSE06 single point, 4 runs (172 atoms): 569 to 924 s each on 16 vCPUs (AMD EPYC)."]}